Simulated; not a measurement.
{"formula": "SrCoO3", "space_group": "P6_3/mmc", "property": "relaxed structure and formation energy", "method": {"name": "r²SCAN+U (U = 2.3 eV on Co)", "program": "our DFT code", "known_error": "On oxides and halides with a U in our tests, it missed measured formation enthalpies by 0.03 eV per atom and volumes by 1% on average. Its competing phases and elements may have used any of our builds. Put on one zero, their energies agreed within 0.13 meV per atom in nine of ten, but about one magnetic run in fifty ended in another state."}, "notes": ["A learned potential took the relaxation's first steps, and DFT finished it. No distortion of lower symmetry was looked for, except any that an order of spins or orbitals brings, so the crystal may be unstable against one.", "The hull is built from a list of measured and predicted phases of these elements, in the same method. Most of those were relaxed by a learned potential and then loosely by DFT, which in a few left the potential's cell as it was.", "The energies of the metals with a U, and of O₂, F₂ and Cl₂, each have a shift that is fitted to measured formation enthalpies.", "The formation energy is relative to fcc Sr (ferromagnetic in r²SCAN, unlike the real metal; the moments lower that metal by about 8 meV per Sr atom), Co's fitted energy and O₂'s fitted energy.", "In our tests on oxides, the gap in r²SCAN with a U missed measured ones by 0.5 eV on average, and was about as often too wide as too narrow.", "r²SCAN+U can choose the wrong magnetic order, or give one to a crystal that really has none."], "caution": "Some of these results are doubtful; see the notes after them.", "structure": {"cell": {"a": 5.402, "c": 4.71}, "sites": [["Sr", "2c", "1/3", "2/3", 0.25], ["Co", "2a", 0, 0, 0], ["O", "6h", 0.8451, 0.6902, 0.25]], "relaxed_in": "r²SCAN+U (U = 2.3 eV on Co)", "before_relaxation": {"source": "a guess, made by putting other elements into another crystal's structure, and relaxing or resizing it with learned potentials", "space_group": "P6_3/mmc", "cell": {"a": 5.386, "c": 4.649}, "sites": [["Sr", "2c", "1/3", "2/3", 0.25], ["Co", "2a", 0, 0, 0], ["O", "6h", 0.8439, 0.6878, 0.25]]}}, "values": {"formation_energy_eV_per_atom": -1.928, "energy_above_hull_meV_per_atom": 18, "band_gap_eV": 1.31, "gap_is_direct": false, "least_direct_gap_eV": 1.43, "density_g_per_cm3": 5.43, "volume_Å3_per_atom": 11.9, "magnetic_order": "ferromagnetic", "kind_of_order_is_decided_in_this_method": false, "net_moment_μB_per_formula_unit": 1.0, "dimensions_of_bonding": 3, "is_polar": false, "nearest_neighbours_Å": {"Co–O": 1.87, "Sr–O": 2.7}, "neighbours": {"Sr": "12 O (6 at 2.70 and 6 at 2.89 Å) [SrO₁₂ anticuboctahedron]", "Co": "6 O at 1.87 Å and 2 Co at 2.35 Å [CoO₆ octahedron, angles 84 to 96°]", "O": "2 Co at 1.87 Å (78° apart) and 4 Sr (2 at 2.70 and 2 at 2.89 Å)"}, "shortest_distances_of_other_pairs_Å": {"Sr–Co": 3.33, "Sr–Sr": 3.91}, "lowest_mixture_of_other_formulas": [{"formula": "Sr6Co5O15", "space_group": "R3", "share_of_atoms": 0.473, "formation_energy_eV_per_atom": -2.112, "structure_is_from": "the Materials Project"}, {"formula": "SrCo3O6", "space_group": "C2", "share_of_atoms": 0.364, "formation_energy_eV_per_atom": -1.619, "structure_is_by_analogy": true}, {"formula": "SrO2", "space_group": "C2/c", "share_of_atoms": 0.164, "formation_energy_eV_per_atom": -2.196, "structure_is_from": "OQMD"}], "energy_above_that_mixture_meV_per_atom": 18}, "measured": ["Measured on SrCoO3 (perovskite, Pm-3m): density 5.605 g/cm³ (from unit-cell volume).", "Measured on SrCoO3 (cubic perovskite, Pm-3m): saturation moment per atom 0.5 μB.", "Measured on SrCoO3 (Pm-3m): volume 11.23 Å³/atom (diffraction)."], "repeats": [{"of": "relaxation and ground state", "report": ["VASP relaxed SrCoO₃ again in r²SCAN+U, from our DFT code's structure and magnetic order, with VASP's own PAW files. Our DFT code's values are in brackets.", "It has space group P6_3/mmc, with a = 5.404 Å (5.402 Å), c = 4.708 Å (4.710 Å), and no atom shifted by more than 0.002 Å within the cell.", "Formation energy: −1.948 eV per atom (−1.928).", "Volume: 11.91 Å³ per atom (11.90).", "Gap: 1.43 eV (1.31).", "Net moment: 1.00 μB per formula unit (1.00).", "Largest site moment: 0.96 μB (0.96).", "VASP's U acts within its atomic spheres, on other orbitals than our DFT code's, so the codes differ more than they would without a U. VASP's fitted energies for Co and O were matched to our DFT code's results, so the formation energies agree partly by construction.", "The repeat ended in the magnetic order that it was started in.", "VASP can't search for the lowest filling of the d orbitals, so it was started from the one that our DFT code found, and kept that. Started from free atoms instead, it finds another filling, with no gap, 32 meV per atom higher."], "run_times": {"this_calculation": ["The learned potential PET-OMat, finite-difference Hessian to precondition DFT's relaxation (10 atoms): 11 s on 4 vCPUs (AMD EPYC)."]}}], "notes_on_the_results": {"notes": ["Through its 12 O, Sr shares faces with 8 Sr and 6 Co, and corners with 6 Sr and 6 Co. Through its 6 O, Co shares faces with 6 Sr and 2 Co, and corners with 6 Sr.", "Another structure of this formula, one built by analogy with a form of BaSr₃Co₄O₁₂, in space group Pnma, lies 15 meV per atom below the crystal. That structure has a formation energy of −1.943 eV per atom and 12.1 Å³ per atom, and is listed with 20 atoms in its primitive cell. On its own mesh of k-points, that structure's gap is 1.4 eV in r²SCAN+U (a full calculation may find another magnetic order, and a gap that differs by about 1 eV).", "The SrO₂ in the mixture lies 9 meV per atom below a measured form, which is in space group I4/mmm (COD 1010114).", "Another structure of this formula, a measured one (COD 1551939) in space group Pm-3m, lies 67 meV per atom above the crystal.", "The relaxed crystal is itself among the listed phases, one built by analogy with a form of BaCoO₃.", "The magnetic order is undecided, since the lowest states are too close to rank with confidence.", "The gap depends on the order: in r²SCAN+U and on the same k-points, another state, with opposed spins and no net moment, has a gap that is 0.09 eV wider.", "Occupations of the d shells' natural orbitals, out of 1 for each spin, with U = 2.3 eV on Co: Co, majority 1.00, 0.99 × 2, 0.55, 0.54 and minority 0.99, 0.96, 0.44, 0.43, 0.23.", "The electrons with a U may settle in several states, and this is the lowest that a search found in this cell. The orbitals with a U have less symmetry than the starting structure, and the atoms were free to follow.", "The band gap is indirect, from M to a point near k = (0, 0, 0.44). Both edges of the gap belong to the minority spin. The least direct gap within one spin lies at M. Here k is in the reciprocal axes of the conventional cell."]}, "run_times": {"relaxation_and_ground_state": ["The learned potential PET-OMat, first guess at the structure, which DFT may not use (10 atoms): 7 s on 4 vCPUs (AMD EPYC).", "Our DFT code, r²SCAN+U single point (10 atoms, 5×5×5 k-mesh, spin-polarised): 17 s on 4 vCPUs (AMD EPYC).", "Our DFT code, r²SCAN+U search for the lowest filling of the orbitals, 4 runs (10 atoms, 3×3×3 k-mesh, spin-polarised, light settings): 7 s to 3.0 min each on 4 vCPUs (AMD EPYC), summing to 6.0 min.", "Our DFT code, r²SCAN+U single point, 17 runs: from 7 s (10 atoms, 96 k-points, light settings) to 26 s (10 atoms, 192 k-points, spin-polarised, light settings) on 4 vCPUs (AMD EPYC), summing to 4.1 min.", "Our DFT code, r²SCAN+U single point, 5 runs (20 atoms, spin-polarised): from 10 s to 16 s (both of those: 96 k-points, light settings) on 16 vCPUs (AMD EPYC), summing to 65 s.", "Our DFT code, r²SCAN+U relaxation, 3 runs (10 atoms, spin-polarised): from 24 s (96 k-points, 5 steps) to 29 s (5×5×5 k-mesh, 5 steps) on 4 vCPUs (AMD EPYC), summing to 78 s.", "Our DFT code, r²SCAN+U relaxation, 4 runs (spin-polarised): from 13 s (10 atoms, 336 k-points, 2 steps) to 36 s (20 atoms, 192 k-points, 2 steps) on 16 vCPUs (AMD EPYC), summing to 87 s.", "Our DFT code, r²SCAN+U single point with band energies, 2 runs (10 atoms, 384 k-points, spin-polarised): 13 s (bands at 28 k-points) and 14 s (bands at 108 k-points) on 16 vCPUs (AMD EPYC).", "Together these used 95 vCPU-minutes."]}}